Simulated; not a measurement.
{"formula": "YNi3ZnB", "space_group": "P6/mmm", "property": "relaxed structure and formation energy", "method": {"name": "r²SCAN", "program": "dft", "known_error": "On alloys and other crystals with few anions or none in our tests, it missed measured formation enthalpies by 0.05 eV per atom and volumes by 1.5% on average. Its competing phases and elements may have used any of our builds. Put on one zero, their energies agreed within 0.13 meV per atom in nine of ten, but about one magnetic run in fifty ended in another state."}, "notes": ["A learned potential took the relaxation's first steps, and DFT finished it. No distortion of lower symmetry was looked for, except any that an order of spins or orbitals brings, so the crystal may be unstable against one.", "The hull is built from a list of measured and predicted phases of these elements, in the same method. Most of those were relaxed by a learned potential and then loosely by DFT, which in a few left the potential's cell as it was.", "In our tests the cohesive energies of 22 transition metals missed by 0.4 eV per atom on average, and a compound carries its elements' errors in proportion.", "The states at the Fermi level are averaged over about 0.1 eV.", "A label such as Y1 counts that element's sites, in the structure's order.", "Our list of phases has no other structure of this formula, so none was compared."], "values": {"formation_energy_eV_per_atom": -0.526, "energy_above_hull_meV_per_atom": 0, "cohesive_energy_eV_per_atom": 4.82, "band_gap_eV": 0.0, "states_at_fermi_level_per_eV_per_atom": 0.37, "unenhanced_sommerfeld_coefficient_mJ_per_K2_per_mol_of_atoms": 0.87, "density_g_per_cm3": 7.43, "volume_Å3_per_atom": 12.71, "magnetic_order": "none", "dimensions_of_bonding": 3, "is_polar": false, "nearest_neighbours_Å": {"Ni–B": 2.01, "Ni–Zn": 2.5, "Y–Ni": 2.89, "Y–Zn": 2.94}, "neighbours": {"Y1": "6 Zn at 2.94 Å, 12 Ni at 3.25 Å and 2 Y at 3.39 Å", "Y2": "12 Ni at 2.89 Å, 6 B at 2.94 Å and 2 Y at 3.39 Å", "Ni": "2 B at 2.01 Å (94° apart), 2 Zn at 2.50 Å, 5 Ni (4 at 2.55 and 1 at 2.74 Å) and 4 Y (2 at 2.89 and 2 at 3.25 Å)", "Zn": "6 Ni at 2.50 Å, 3 Y at 2.94 Å and 3 Zn at 2.94 Å", "B": "6 Ni at 2.01 Å and 3 Y at 2.94 Å"}, "lowest_mixture_of_other_formulas": [{"formula": "YNi4B", "space_group": "P6/mmm", "share_of_atoms": 0.429, "formation_energy_eV_per_atom": -0.464, "structure_is_from": "the Materials Project"}, {"formula": "YNi2Zn3", "space_group": "P6/mmm", "share_of_atoms": 0.286, "formation_energy_eV_per_atom": -0.407, "structure_is_by_analogy": true}, {"formula": "YNi2B2", "space_group": "C2/c", "share_of_atoms": 0.238, "formation_energy_eV_per_atom": -0.594, "structure_is_from": "the Materials Project"}, {"formula": "NiZn", "space_group": "P4/mmm", "share_of_atoms": 0.048, "formation_energy_eV_per_atom": -0.254, "structure_is_from": "the Materials Project"}], "energy_above_that_mixture_meV_per_atom": -57}, "structure": {"cell": {"a": 5.1, "c": 6.774}, "sites": [["Y", "1a", 0, 0, 0], ["Y", "1b", 0, 0, 0.5], ["Ni", "6i", 0.5, 0, 0.2979], ["Zn", "2c", "1/3", "2/3", 0], ["B", "2d", "1/3", "2/3", 0.5]], "relaxed_in": "r²SCAN", "before_relaxation": {"source": "a calculated one, made by putting other elements into a structure from the Materials Project or the Crystallography Open Database and relaxing it with the learned potential PET-OMat", "space_group": "P6/mmm", "cell": {"a": 5.106, "c": 6.868}, "sites": [["Y", "1a", 0, 0, 0], ["Y", "1b", 0, 0, 0.5], ["Ni", "6i", 0.5, 0, 0.2972], ["Zn", "2c", "1/3", "2/3", 0], ["B", "2d", "1/3", "2/3", 0.5]]}}, "notes_on_the_results": {"notes": ["The formation energy is relative to hcp Y (ferromagnetic in r²SCAN, unlike the real metal; the moments lower that metal by about 40 meV per Y atom), ferromagnetic fcc Ni, hcp Zn and α-rhombohedral B.", "The relaxed crystal is itself among the listed phases, one from our own calculations.", "No lower state came from starting with parallel spins."]}, "run_times": {"relaxation_and_ground_state": ["The learned potential PET-OMat, first guess at the structure, which DFT may not use (12 atoms): 8 s on 4 vCPUs (AMD EPYC).", "r²SCAN single point, 5 runs (12 atoms): from 8 s (294 k-points, light settings) to 18 s (800 k-points) on 4 vCPUs (AMD EPYC), summing to 72 s.", "r²SCAN relaxation, 2 runs (12 atoms): 7 s (384 k-points, 6 steps) and 9 s (800 k-points, 4 steps) on 16 vCPUs (AMD EPYC).", "r²SCAN single point with band energies (12 atoms, 384 k-points, bands at 146 k-points): 14 s on 16 vCPUs (AMD EPYC).", "Together these used 13 vCPU-minutes."]}}